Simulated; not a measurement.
{"formula": "CuCoCrO4", "space_group": "P4_122", "property": "Bader charges", "method": {"name": "r²SCAN+U (U = 3 eV on Cu, 2.3 eV on Co and 1 eV on Cr), with Bader's analysis of the density", "program": "our DFT code", "known_error": "In our tests on over 100 crystals, our DFT code's and VASP's mean charges of an element differed by 0.01 e in the median, and by about 0.3 e at most, in perchlorates, where our DFT code's match a calculation with all the electrons."}, "notes": ["Sites are numbered by element in the order of the structure's list, and are given only where an element's atoms differ by 0.05 e or more.", "A Bader charge is not an oxidation state: in a salt it's usually smaller, and in an alloy it also counts how the atoms share the space.", "Our own script averages the atoms' charges, and gives any maximum of the density on a bond between two like atoms of a non-metal or metalloid to those atoms.", "The remaining notes are on the crystal's structure and ground state.", "In our tests on ten oxides and oxychlorides of divalent Cu, the gap in r²SCAN with a U missed measured ones by 0.4 eV on average, and was from 1.0 too narrow to 0.4 too wide.", "r²SCAN+U can choose the wrong magnetic order, or give one to a crystal that really has none.", "Where Cu is beyond divalent, the gap and the moments can be false: r²SCAN with a U gave both to LaCuO₃, whose films are paramagnetic metals (Wang et al., arXiv:2504.07369, 2025)."], "structure": {"cell": {"a": 5.874, "c": 8.315}, "sites": [["Cu", "4a", 0, 0.2477, 0], ["Co", "4c", 0.2504, 0.2504, 0.375], ["Cr", "4b", 0.5, 0.2468, 0], ["O", "8d", 0.0216, 0.2537, 0.7593], ["O", "8d", 0.2533, 0.4774, 0.9875]], "relaxed_in": "r²SCAN+U (U = 3 eV on Cu, 2.3 eV on Co and 1 eV on Cr)", "starting_structure": "a calculated one from the Open Quantum Materials Database"}, "values": {"mean_charges_e": {"Cu": 1.37, "Co": 1.4, "Cr": 1.9, "O": -1.17}, "charges_of_unlike_sites_e": {"O1": -1.14, "O2": -1.2}, "mean_basin_volumes_Å3": {"Cu": 7.8, "Co": 10.9, "Cr": 7.4, "O": 11.4}}, "ground_state": {"method": "r²SCAN+U", "program": "our DFT code", "energy_above_hull_meV_per_atom": 57, "magnetic_order": "ferrimagnetic"}, "run_times": {"this_property": ["Our DFT code, r²SCAN+U single point with Bader charges (28 atoms, 150 k-points, spin-polarised): 2.1 min on 16 vCPUs (Intel Xeon)."]}}